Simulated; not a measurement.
{"formula": "Sr3Ga3SbSi2O14", "space_group": "P321", "property": "surface energy and band edges", "of": {"face": "(1 0 -1 1)", "terminations": ["GaO2, with SrO at 0.24 Å beneath it as cut", "SrO, with O at 0.34 Å beneath it as cut"]}, "method": {"name": "r²SCAN on a slab", "program": "dft"}, "notes": ["The cut parts a slightly buckled plane of atoms, and a face that ends in the whole plane can have very different values.", "The cut breaks 11.0 Sr–O (2.56 to 2.92 Å), 4.1 Ga–O (1.83 Å) and 1.4 Si–O (1.65 Å) bonds per nm², for the two new faces together.", "The slab's two sides differ, so its energy and stress are their means, and any pair of numbers is in the order of the terminations.", "The slab is bare and stoichiometric. A learned potential (PET-OMat) chose its cut.", "The values leave out spin–orbit coupling.", "The remaining notes are on the crystal's structure and ground state.", "The gap in r²SCAN is typically 20 to 30% too narrow, by our tests."], "caution": "Some of these results are doubtful; see the notes after them.", "values": {"mean_surface_energy_J_per_m2": null, "ionisation_energy_eV": null, "electron_affinity_eV": null}, "structure": {"cell": {"a": 8.286, "c": 5.091}, "sites": [["Sr", "3e", 0.4324, 0, 0], ["Ga", "3f", 0.7493, 0, 0.5], ["Sb", "1a", 0, 0, 0], ["Si", "2d", "1/3", "2/3", 0.4674], ["O", "2d", "1/3", "2/3", 0.7812], ["O", "6g", 0.094, 0.2223, 0.7711], ["O", "6g", 0.1681, 0.6952, 0.3348]], "relaxed_in": "r²SCAN", "starting_structure": "a calculated one from the Materials Cloud three-dimensional crystals database, as copied in the data set Massive Atomic Diversity", "slab": {"atoms": 115, "thickness_A": 20.8, "surface_cell": {"a": 8.29, "b": 9.72, "gamma": 64.8}}}, "ground_state": {"method": "r²SCAN", "program": "dft", "energy_above_hull_meV_per_atom": 0, "magnetic_order": "none"}, "notes_on_the_results": {"notes": ["As cut, the slab has an electric field inside, from a polar cut or from charge that passes between its sides, and it wasn't relaxed. Another termination of this face needn't have one. Such a field tilts a slab's levels, and makes its energy depend on its thickness. So its figures are unreliable, and none is given as a value."], "on_the_method": {"known_error": "None applies, since it gives no value."}}, "run_times": {"this_property": ["The learned potential PET-OMat, first guess at the structure, which DFT may not use (23 atoms): 8 s on 4 vCPUs (AMD EPYC).", "The learned potential PET-OMat, screening and relaxations of candidate slabs, 5 runs (at most 128 atoms): from 1.9 min (1 face) to 9.5 min (13 faces) on 16 vCPUs, summing to 20 min.", "r²SCAN relaxation in a fixed cell, 5 runs (cell with vacuum): from 44 s (46 atoms, 8 k-points, 9 steps) to 5.1 min (115 atoms, 24 k-points, 8 steps) on 16 vCPUs (AMD EPYC), summing to 9.8 min.", "r²SCAN single point, 21 runs: from 26 s (46 atoms, 12 k-points, cell with vacuum) to 10 min (138 atoms, 36 k-points, cell with vacuum) on 16 vCPUs (AMD EPYC), summing to 70 min.", "r²SCAN single point, 6 runs: from 18 s (23 atoms, 48 k-points) to 48 s (46 atoms, 6 k-points, cell with vacuum) on 4 vCPUs (AMD EPYC), summing to 3.5 min.", "r²SCAN single point with band energies (69 atoms, 12 k-points, bands at 22 k-points, cell with vacuum): 3.2 min on 16 vCPUs (AMD EPYC).", "r²SCAN single point with band energies (23 atoms, 36 k-points, bands at 1 k-point): 22 s on 4 vCPUs (AMD EPYC).", "HSE06 single point with band energies (23 atoms, 36 k-points, bands at 2 k-points): 54 s on 16 vCPUs (AMD EPYC).", "HSE06 single point (46 atoms, 6 k-points, cell with vacuum): 11 min on 16 vCPUs (AMD EPYC).", "HSE06 single point (69 atoms, 8 k-points, cell with vacuum): 59 min on 32 vCPUs (AMD EPYC).", "Together these used 62 vCPU-hours.", "These runs were for 7 cuts of its faces together."]}}